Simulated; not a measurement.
{"conductor": "W (bcc)", "grain_boundary": "asymmetric 40.5° boundary (5 -14 3)/(-5 -13 6) (Σ23)", "series": ["Asymmetric high-angle grain boundaries in W (bcc)", "The asymmetric 40.5° boundary (5 -14 3)/(-5 -13 6) (Σ23) in cubic conductors"], "method_of_the_energies": "Plane-wave PAW DFT in our DFT code, at 0 K, without vibrations or spin–orbit coupling. The periodic cell has 294 atoms, and two boundaries about 16 Å apart, which an inversion makes alike. r²SCAN relaxed its atoms (to 0.015 eV/Å, on a coarser mesh, and without the program's test for saddles) and its third vector. The energies are single points on a mesh of 14 k-points in the whole zone, in a single layer along the normal, with a Gaussian smearing of 0.15 eV extrapolated to none, and with the search for lower electronic states on. Those in PBEsol and RPBE are on r²SCAN's structures, scaled evenly to each method's own bulk volume. The plane waves fade out smoothly around 450 eV in r²SCAN, 450 eV in PBEsol and 450 eV in RPBE. The boundary's energy is the excess over the perfect crystal, on the same k-points in the plane, so that much of their error cancels.", "method_of_the_resistance": "Landauer transmission at zero bias between two semi-infinite perfect crystals, from plane-wave PAW DFT in our DFT code, in r²SCAN, PBEsol, LAK (the meta-GGA of Lebeda, Aschebrock and Kümmel) and PBEsol+SOC (with spin–orbit coupling), all on one structure. The junction's potential comes from a slab of 436 atoms, with about 15 Å or more of each crystal, k-points that span 38 Å or more, a Gaussian smearing of 0.1 eV and no search for lower electronic states. Each crystal's potential comes from a bulk run of its own. The plane waves fade out smoothly around 330 eV in r²SCAN, 330 eV in PBEsol, 570 eV in LAK and 330 eV in PBEsol+SOC. The conductance per area, G, is averaged over the electrons' energies at 300 K, with the atoms at rest, and is summed over 42 inequivalent k-points in r²SCAN, on a fixed mesh of 10×8. With G₁ and G₂ the perfect crystals' ballistic conductances, the specific resistance is 1/G − (1/G₁ + 1/G₂)/2, a formula that takes the arriving electrons' directions to be randomised. 1 fΩ m² is 10⁻¹⁵ Ω m². The junction is one boundary of the periodic cell, cut midway to the next on each side, and not relaxed again. The program's second, refined self-consistent run was left out.", "structure_found_by": "Learned potentials only proposed the structures. 2 independent searches, and one more from their best, made 1,622 trials on the learned NEP89 and PET-MAD-XS, many with annealing, that varied the grains' slide and the boundary's number of atoms. The learned PET-MAD ranked the best. r²SCAN relaxed 5 candidates, and this is the lowest that ended soundly, as the relaxation's mesh ranked them. No larger repeat was tried, and the search kept the boundary to a layer about 10 Å thick.", "tests": "These tests began from our usual meshes, which have a single layer of k-points along the normal. We tested one randomly drawn high-angle boundary in each of nine conductors, in r²SCAN. Grains about 1.7 times as thick changed the energy by at most 3%. Outside MoSi2, they changed the resistance by 4% in Cu and by under 2% in the rest. In six, 18 Å of each crystal in place of 11, and a finer sum over k-points, each changed the resistance by under 1%. MoSi2's changed by 7% with a longer slab and by 2% with a finer sum. Searches twice as long, from other seeds, changed the energy by at most 1.9% for eight boundaries in elemental metals and eight in compounds, but two of their resistances by 5 and 9%. For one boundary each in CoAl, RhAl, IrAl, NiSi and NiSi2, 22 Å of each crystal in place of 15 changed the resistance by at most 0.4%, though a crystal's potential had strayed by up to 0.5 eV. On 15 ordered grain boundaries in 11 conductors, 25 Å of each crystal in the slab changed the resistance by at most 0.5%. As a second code, SIESTA with TBtrans repeated 21 of our smaller general boundaries and faults in PBEsol, on the same structures and by the same formula. Of those, 9 had guests, and all were drawn at random. Our DFT code's whole resistance differed from SIESTA's by a median 0.9%, and by at most 19%.", "lab_check": "This method missed its lab check. As a share of what measured polycrystals show for each boundary crossed, which is itself uncertain by up to twofold, the median resistance of three to five clean general boundaries was about 110% in Al, 30% in Cu and 30% in Ni. Against less certain measurements it was about 110% in Ag, 50% in Au and 90% in Mo. In Zn the search gave too few boundaries to compare. Earlier studies by this method missed too, as real boundaries in bulk metals resisted more than the calculated ones. These energies haven't been compared with measurements.", "geometry": {"chosen": "At random, from the boundaries with unlike planes on the two sides that fit a small periodic cell, are turned by over 15° and lie over 10° from a symmetric one, leaving out those near Σ3 to Σ11. It stands for a general boundary, but isn't a draw from a real film's.", "lower grain": {"plane": "(5 -14 3)", "along_x": "[-1 -1 -3]"}, "upper grain": {"plane": "(-5 -13 6)", "along_x": "[-1 -1 -3]"}, "disorientation_deg": 40.5, "that_smallest_equivalent_rotation's_axis_from_the_boundary's_normal_deg": 90, "sigma": 23, "largest_strain_of_either_grain_in_the_plane_percent": 0.0, "r²SCAN_lattice_constants_A": [3.169, 3.169, 3.169]}, "energy_J_m2": {"r²SCAN": 2.77, "PBEsol": 2.62, "RPBE": 2.45}, "resistance": {"r²SCAN": {"specific_resistance_fOhm_m2": 1.53, "conductance_per_fOhm_m2": 0.3695, "perfect_crystal's_ballistic_conductance_per_fOhm_m2": {"lower grain": 0.861, "upper grain": 0.841}, "percent_of_channels_reflected": {"lower grain": 57.1, "upper grain": 56.1}, "percent_that_must_reflect_for_want_of_a_channel_at_the_same_wavevector_of_this_cell": {"lower grain": 4.0, "upper grain": 2.0}, "change_in_the_resistance_on_every_other_k_point_percent": -0.1}, "PBEsol": {"specific_resistance_fOhm_m2": 1.4, "conductance_per_fOhm_m2": 0.4052, "perfect_crystal's_ballistic_conductance_per_fOhm_m2": {"lower grain": 0.948, "upper grain": 0.929}, "percent_of_channels_reflected": {"lower grain": 57.2, "upper grain": 56.4}, "percent_that_must_reflect_for_want_of_a_channel_at_the_same_wavevector_of_this_cell": {"lower grain": 4.0, "upper grain": 2.0}, "change_in_the_resistance_on_every_other_k_point_percent": -0.3}, "LAK": {"specific_resistance_fOhm_m2": 1.82, "conductance_per_fOhm_m2": 0.3165, "perfect_crystal's_ballistic_conductance_per_fOhm_m2": {"lower grain": 0.754, "upper grain": 0.735}, "percent_of_channels_reflected": {"lower grain": 58.0, "upper grain": 56.9}, "percent_that_must_reflect_for_want_of_a_channel_at_the_same_wavevector_of_this_cell": {"lower grain": 5.0, "upper grain": 3.0}, "change_in_the_resistance_on_every_other_k_point_percent": 1.2}, "PBEsol+SOC": {"specific_resistance_fOhm_m2": 1.71, "conductance_per_fOhm_m2": 0.3367, "perfect_crystal's_ballistic_conductance_per_fOhm_m2": {"lower grain": 0.799, "upper grain": 0.783}, "percent_of_channels_reflected": {"lower grain": 57.8, "upper grain": 57.0}, "percent_that_must_reflect_for_want_of_a_channel_at_the_same_wavevector_of_this_cell": {"lower grain": 4.0, "upper grain": 2.0}, "change_in_the_resistance_on_every_other_k_point_percent": -0.5}}, "its_range_across_methods_as_percent_of_their_mean": 25.6, "resistivity_that_one_such_boundary_across_a_line_every_10_nm_would_add_uOhm_cm": {"r²SCAN": 15.3, "PBEsol": 14.0, "LAK": 18.2, "PBEsol+SOC": 17.1}, "resistance_over_that_of_a_wall_that_scatters_every_electron_at_random": {"r²SCAN": 1.3, "PBEsol": 1.3, "LAK": 1.4, "PBEsol+SOC": 1.3}, "copper_by_the_same_methods": {"of": "the same boundary", "specific_resistance_fOhm_m2": {"r²SCAN": 0.198, "PBEsol": 0.197, "LAK": 0.201}, "this_one's_over_that": {"r²SCAN": 7.7, "PBEsol": 7.1, "LAK": 9.1}}, "another_form_of_this_boundary": {"about": "In r²SCAN, the highest form on which one of the searches ended, as the relaxation's mesh ranked them.", "energy_J_m2": 2.79, "specific_resistance_fOhm_m2": 1.59}, "the_boundary": {"about": "In r²SCAN, against the perfect crystal with as many atoms. An atom is disturbed if its dozen or so nearest neighbours lie, as a root mean square, over 0.27 Å from their places on either side.", "repeat's_area_A2": 152.3, "excess_volume_A3_per_A2": 0.32, "disturbed_atoms_per_nm2": 32.8, "thickness_of_their_layer_A": 5.8, "change_in_pairs_within_3.83_A_per_nm2": {"W–W": -10.5}, "shortest_distances_A": {"W–W": {"here": 2.51, "in_the_bulk": 2.74}}, "roomiest_hole's_distance_to_its_atoms_A": {"here": 2.15, "in_the_bulk": 1.77}}, "structure": {"repeat_in_the_plane_A": [[10.5103, 0.0, 0.0], [0.9555, 14.4907, 0.0]], "lower_crystal": {"fills_the_heights_below_A": 0.0, "vectors_A": [[-5.2552, 0.0, 0.0], [-0.9555, -14.4907, 0.0], [0.4777, -5.2293, 0.209]], "atoms_A": [["W", 10.271, 2.615, -0.104]]}, "atoms_between_A": [["W", 1.181, 11.855, 0.159], ["W", 6.436, 11.855, 0.159], ["W", 1.669, 6.651, 0.297], ["W", 6.924, 6.651, 0.297], ["W", 7.417, 1.431, 0.483], ["W", 2.162, 1.431, 0.483], ["W", 3.57, 10.664, 0.788], ["W", 8.825, 10.664, 0.788], ["W", 4.064, 5.463, 0.922], ["W", 9.319, 5.463, 0.922], ["W", 9.794, 0.223, 1.113], ["W", 4.539, 0.223, 1.113], ["W", 5.968, 9.474, 1.425], ["W", 0.713, 9.474, 1.425], ["W", 6.445, 4.277, 1.505], ["W", 1.19, 4.277, 1.505], ["W", 2.628, 13.494, 1.798], ["W", 7.883, 13.494, 1.798], ["W", 8.342, 8.285, 2.016], ["W", 3.087, 8.285, 2.016], ["W", 8.853, 3.079, 2.121], ["W", 3.598, 3.079, 2.121], ["W", 4.983, 12.305, 2.447], ["W", 10.238, 12.305, 2.447], ["W", 10.757, 7.085, 2.636], ["W", 5.502, 7.085, 2.636], ["W", 5.99, 1.877, 2.729], ["W", 0.735, 1.877, 2.729], ["W", 7.393, 11.119, 3.099], ["W", 2.138, 11.12, 3.099], ["W", 7.859, 5.895, 3.228], ["W", 2.604, 5.895, 3.228], ["W", 3.152, 0.646, 3.359], ["W", 8.408, 0.646, 3.359], ["W", 9.774, 9.937, 3.718], ["W", 4.519, 9.937, 3.718], ["W", 10.276, 4.683, 3.859], ["W", 5.021, 4.683, 3.859], ["W", 1.194, 13.957, 3.993], ["W", 6.449, 13.957, 3.993], ["W", 2.145, 3.513, 4.344], ["W", 7.4, 3.513, 4.344], ["W", 1.645, 8.712, 4.413], ["W", 6.9, 8.712, 4.413], ["W", 9.322, 7.519, 4.823], ["W", 4.067, 7.519, 4.823], ["W", 8.768, 12.83, 4.902], ["W", 3.513, 12.83, 4.902], ["W", 9.8, 2.265, 5.009], ["W", 4.544, 2.265, 5.009], ["W", 11.088, 11.616, 5.348], ["W", 5.833, 11.616, 5.348], ["W", 1.847, 1.171, 5.533], ["W", 7.102, 1.171, 5.533], ["W", 6.386, 6.309, 5.764], ["W", 1.131, 6.309, 5.763], ["W", 8.337, 10.371, 6.023], ["W", 3.082, 10.371, 6.023], ["W", 3.493, 4.954, 6.104], ["W", 8.748, 4.954, 6.104], ["W", 10.808, 14.448, 6.391], ["W", 5.554, 14.448, 6.391], ["W", 6.243, 3.322, 6.773], ["W", 0.988, 3.321, 6.773], ["W", 5.565, 9.449, 6.875], ["W", 10.82, 9.449, 6.874], ["W", 3.689, 7.363, 7.299], ["W", 8.944, 7.363, 7.299], ["W", 1.757, 12.259, 7.591], ["W", 7.012, 12.259, 7.591], ["W", 7.322, 0.106, 7.816], ["W", 2.067, 0.106, 7.816], ["W", 3.541, 2.51, 7.849], ["W", 8.796, 2.51, 7.849], ["W", 10.245, 4.944, 8.301], ["W", 4.989, 4.944, 8.301], ["W", 6.37, 7.208, 8.464], ["W", 1.115, 7.208, 8.464], ["W", 4.165, 11.771, 8.556], ["W", 9.42, 11.771, 8.556], ["W", 2.634, 9.458, 8.582], ["W", 7.889, 9.458, 8.582], ["W", 10.747, 14.135, 9.03], ["W", 5.491, 14.135, 9.03], ["W", 5.914, 2.019, 9.172], ["W", 0.658, 2.019, 9.172], ["W", 7.415, 4.348, 9.365], ["W", 2.16, 4.348, 9.365], ["W", 8.799, 6.659, 9.764], ["W", 3.544, 6.659, 9.764], ["W", 4.993, 8.999, 9.821], ["W", 10.248, 8.999, 9.821], ["W", 6.47, 11.285, 9.992], ["W", 1.215, 11.285, 9.992], ["W", 2.647, 13.621, 10.24], ["W", 7.902, 13.62, 10.239], ["W", 8.337, 1.501, 10.422], ["W", 3.081, 1.501, 10.422], ["W", 9.767, 3.812, 10.686], ["W", 4.512, 3.811, 10.686], ["W", 5.97, 6.156, 10.937], ["W", 0.715, 6.156, 10.937], ["W", 2.137, 8.504, 11.118], ["W", 7.392, 8.504, 11.118], ["W", 3.599, 10.82, 11.256], ["W", 8.855, 10.82, 11.255], ["W", 5.021, 13.13, 11.466], ["W", 10.276, 13.13, 11.466], ["W", 0.233, 0.985, 11.681], ["W", 5.488, 0.985, 11.681], ["W", 1.659, 3.311, 11.897], ["W", 6.914, 3.311, 11.897], ["W", 8.352, 5.638, 12.172], ["W", 3.097, 5.638, 12.172], ["W", 4.533, 7.987, 12.357], ["W", 9.788, 7.987, 12.357], ["W", 5.969, 10.314, 12.529], ["W", 0.714, 10.314, 12.529], ["W", 2.151, 12.635, 12.721], ["W", 7.406, 12.635, 12.721], ["W", 7.878, 0.483, 12.938], ["W", 2.623, 0.483, 12.938], ["W", 9.307, 2.805, 13.167], ["W", 4.052, 2.805, 13.167], ["W", 5.489, 5.135, 13.401], ["W", 10.744, 5.135, 13.401], ["W", 1.669, 7.477, 13.611], ["W", 6.924, 7.477, 13.611], ["W", 3.105, 9.812, 13.792], ["W", 8.36, 9.812, 13.792], ["W", 4.537, 12.14, 13.987], ["W", 9.792, 12.14, 13.987], ["W", 5.968, 14.467, 14.191], ["W", 11.223, 14.467, 14.191], ["W", 6.442, 2.302, 14.417], ["W", 1.187, 2.302, 14.417], ["W", 2.618, 4.625, 14.648], ["W", 7.873, 4.625, 14.648], ["W", 4.054, 6.964, 14.859], ["W", 9.309, 6.964, 14.859], ["W", 10.745, 9.301, 15.045], ["W", 5.49, 9.301, 15.045], ["W", 6.924, 11.634, 15.237], ["W", 1.669, 11.634, 15.237], ["W", 3.1, 13.965, 15.448], ["W", 8.355, 13.965, 15.448], ["W", 3.577, 1.8, 15.675], ["W", 8.832, 1.801, 15.675]], "upper_crystal": {"fills_the_heights_above_A": 15.78, "vectors_A": [[-5.2552, 0.0, 0.0], [-0.9555, -14.4907, 0.0], [1.4332, 2.3311, 0.209]], "atoms_A": [["W", 3.577, 1.801, 15.675]]}}, "run_times": ["r²SCAN relaxation of the bulk, in our DFT code (1 atoms): 6 s on 16 vCPUs (AMD EPYC).", "search for the boundary's low forms, on the learned potentials NEP89, PET-MAD-XS and PET-MAD, 3 runs: 2,411 to 2,594 s each on 32 vCPUs (AMD EPYC).", "r²SCAN relaxation of a form of the boundary, in our DFT code, 5 runs (294 atoms): 14 to 22 s each on one H200.", "r²SCAN single points of the grains' perfect crystals, in our DFT code, 2 runs (1 atoms): 8 to 10 s each on one H200.", "r²SCAN single point of the bicrystal, in our DFT code, 2 runs (294 atoms): 123 to 128 s each on one H200.", "PBEsol relaxation of the bulk, in our DFT code (1 atoms): 9 s on one H200.", "PBEsol single point of the bicrystal, in our DFT code (294 atoms): 79 s on one H200.", "PBEsol single points of the grains' perfect crystals, in our DFT code (1 atoms): 11 s on one H200.", "RPBE relaxation of the bulk, in our DFT code (1 atoms): 7 s on one H200.", "RPBE single point of the bicrystal, in our DFT code (294 atoms): 79 s on one H200.", "RPBE single points of the grains' perfect crystals, in our DFT code (1 atoms): 15 s on one H200.", "r²SCAN transmission in our DFT code, 2 runs (436 atoms): 380 to 392 s each on one H200.", "PBEsol transmission in our DFT code (436 atoms): 374 s on one H200.", "LAK transmission in our DFT code (436 atoms): 569 s on one H200.", "PBEsol+SOC transmission in our DFT code (436 atoms): 3,034 s on one H200."]}